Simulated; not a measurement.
{"formula": "Na2ThPuSe4", "space_group": "P2/m", "property": "magnetic ground state among collinear orders", "method": {"name": "r²SCAN+rVV10", "program": "dft", "known_error": "On compounds of Ce, Yb and the actinides in our tests, it told rightly whether a magnet has a net moment or is an antiferromagnet in 29 of 41, and gave moments to 30 of 43 that have no magnetic order."}, "notes": ["The moments are spins alone, and a site's is that within a sphere whose radius is about 0.4 of its atom's shortest bond.", "A label such as Se2 counts that element's sites, in the structure's order.", "The values with spin–orbit coupling rest on a further run, with no atom moved and the spins started along c. All the others leave it out. A small change in an actinide's spin doesn't show that the coupling matters little.", "A partly filled 5f shell has several states in r²SCAN, and a calculation can end in one that is up to 0.1 eV per atom above the lowest, with another gap and another ranking of the magnetic orders. In our tests, r²SCAN's volumes for metals with moments on plutonium ran from 6% too small to 10% too large.", "The moments on plutonium are the spins alone, without the orbital moment, which opposes the spin and is usually as large or larger. The real moments on plutonium, and their order, may be quite different, and in many such metals they vanish. With five 5f electrons plutonium's real moment is about 1 μB at most, and with six it is zero, so a larger spin here doesn't mean a larger real moment.", "DFT can miss strong correlation in the 5f bands of plutonium, so the real states at the Fermi level may be quite different.", "r²SCAN+rVV10 can give a metal moments that are too large, or that the real one lacks, and can choose the wrong order."], "caution": "Some of these results are doubtful; see the notes after them.", "structure": {"cell": {"a": 7.331, "b": 4.223, "c": 7.294, "beta": 109.27}, "sites": [["Na", "1a", 0, 0, 0], ["Na", "1e", 0.5, 0.5, 0], ["Th", "1f", 0, 0.5, 0.5], ["Pu", "1g", 0.5, 0, 0.5], ["Se", "2m", 0.2436, 0, 0.7428], ["Se", "2n", 0.2471, 0.5, 0.2597]], "relaxed_in": "r²SCAN+rVV10", "starting_structure": "a calculated one from the Alexandria database"}, "values": {"magnetic_order": "antiferromagnetic", "kind_of_order_is_decided_in_this_method": false, "net_moment_μB_per_formula_unit": 0.0, "site_moments_μB": {"Th": [0.12, -0.12], "Pu": [5.17, -5.17], "Se2": [0.03, -0.03]}, "with_spin_orbit": {"sizes_of_spin_moments_μB": {"Pu": 4.97}}, "without_it_on_the_same_k_points": {"sizes_of_spin_moments_μB": {"Pu": 5.18}}, "list_of_orders": [{"order": "the ground state's order (spins opposed in none of the Pu–Pu pairs at 4.22 Å, all at 7.29 Å and none at 7.33 Å)", "energy_meV_per_magnetic_atom": -3.7}, {"order": "parallel spins", "energy_meV_per_magnetic_atom": 0}, {"order": "spins opposed in none of the Pu–Pu pairs at 4.22 Å, none at 7.29 Å and all at 7.33 Å", "energy_meV_per_magnetic_atom": 0.5}, {"order": "spins opposed in none of the Pu–Pu pairs at 4.22 Å, all at 7.29 Å and all at 7.33 Å", "energy_meV_per_magnetic_atom": 3.5}, {"order": "spins opposed in all of the Pu–Pu pairs at 4.22 Å, none at 7.29 Å and all at 7.33 Å", "energy_meV_per_magnetic_atom": 39}]}, "ground_state": {"method": "r²SCAN+rVV10", "program": "dft", "energy_above_hull_meV_per_atom": 37}, "notes_on_the_results": {"notes": ["By their coarse meshes of k-points, the list's energies can be several meV off.", "The magnetic order is undecided, since the lowest states are too close to rank with confidence. One of them has a net moment of 6.0 μB per formula unit, and the values are for another. Spins are parallel out to 4.22 Å, and opposed in all of the Pu–Pu pairs at 7.29 Å and in none at 7.33 Å. The spins form alternating (001) layers, 6.9 Å apart.", "This is the lowest state found from nine collinear starts. The list's distances and energies, per Pu, are from rougher runs with fewer k-points, on the structure relaxed from parallel spins. With the full k-points, and relaxed only where that promised a gain, this state lies 2.0 meV per Pu below parallel spins. Relaxing this order promised next to no gain, so its structure is the one to which the parallel start relaxed. The list leaves out further states, from +34 up.", "Spin–orbit coupling takes the ground state's density of states at the Fermi level from 0.29 to 0.59 per eV per atom. So large a change may come from a sharp peak, and is then unreliable."]}}